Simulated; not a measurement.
{"formula": "BaMoO4", "space_group": "I4_1/a", "property": "how the gap and the moments change with volume and pressure", "method": {"name": "a calculation under pressure, starting from the crystal as relaxed in vdW-DF3-opt2", "program": "VASP 6.6.1", "run_in": "vdW-DF3-opt2", "as_run": ["VASP calculated the response to pressure, in vdW-DF3-opt2."], "in_general": "The crystal is held at 2% less and more volume, or 1% if its gap is narrow, with its shape and atoms relaxed, in the ground state's own method and magnetic order. The gap is that method's own, and not a hybrid's. No slope counts where the two sides differ widely, as when another band edge or spin state takes over. Our DFT code or VASP gives each cell's forces, stress, moments and levels. Our DFT code relaxes the atoms, and our own scripts do so for VASP, whose stress they correct for its cutoff. They also choose the cells and take differences."}, "values": {"gap's_slope_with_the_logarithm_of_the_volume_in_eV": -0.17, "gap's_slope_with_pressure_in_meV_per_GPa": 2.6, "least_direct_gap's_slope_with_the_logarithm_of_the_volume_in_eV": -0.17, "growth_of_the_moments_for_1%_more_volume_in_%": null, "bulk_modulus_under_hydrostatic_pressure_in_GPa": 64}, "structure": {"origin_choice": 2, "cell": {"a": 5.593, "c": 12.717}, "sites": [["Ba", "4a", 0, 0.25, 0.125], ["Mo", "4b", 0, 0.25, 0.625], ["O", "16f", 0.1233, 0.0161, 0.7031]], "relaxed_in": "vdW-DF3-opt2", "starting_structure": "a measured one from the Crystallography Open Database"}, "notes_on_the_results": {"notes": ["VASP calculated the response to pressure, in vdW-DF3-opt2.", "Under pressure: with 2% less and more volume (steps of 0.02 in ln V), and the shape and atoms relaxed, the pressure changes by +1.33 and −1.22 GPa, which is a bulk modulus of 63.7 GPa. Each 1% of volume changes a by 0.28% and c by 0.43%.", "The vdW-DF3-opt2 gap changes by +4 meV when squeezed and by −3 meV when stretched, so dE/d ln V is −0.17 eV and dE/dP is 2.6 meV per GPa.", "The gap stays direct, so the least direct gap has the same slope."]}, "run_times": {"this_calculation": ["The learned potential PET-OMat, finite-difference Hessian to precondition DFT's relaxation, 5 runs (12 atoms): 9 to 11 s each on 4 vCPUs (AMD EPYC), summing to 49 s.", "VASP, vdW-DF3-opt2 relaxation in a fixed cell, 5 runs (12 atoms, 200 k-points): from 2.1 min (2 steps) to 4.3 min (3 steps) on 16 vCPUs, summing to 15 min.", "VASP, vdW-DF3-opt2 single point with band energies, 3 runs (12 atoms, 4×4×4 k-mesh): from 1.7 min (bands at 24 k-points) to 2.0 min (bands at 44 k-points) on 16 vCPUs (AMD EPYC), summing to 5.4 min.", "Together these used 5.4 vCPU-hours."]}}